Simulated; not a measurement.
{"series": "Binding of L, with a charge of 0, to give Bi(III) with 1 × L, at a net charge of +3", "what_changes": "the ligand L", "about": "These values are gathered from the members' own records, and the series may have further members that aren't given here. A pair of members is compared in the methods that have both. The methods disagree on it if two put it in opposite orders, each by more than any stated margin, and it's otherwise too close to tell if one is within that margin. Signs are counted likewise. A percentage is null where the mean size is within the margin. Agreement between methods doesn't show that they're right.", "quantities": [{"quantity": "log₁₀ K of binding, with 12 outer waters", "methods_and_checks": ["Single points in def2-TZVPD and SMD water, with any CCSD(T) in a local approximation (DLPNO) and near its basis limit, on B3LYP-D4's structures and vibrations of the lowest forms that a learned potential proposed, at 25 °C. Any CCSD(T) has ωB97M-V's outer waters. All methods share their arrangements, which scatter by about 6 kJ/mol a solute, so small differences between members may be chance. Against 553 binding constants that were measured, or follow from measured constants, ωB97M-V's values with 12 outer waters were 2.5 powers of ten off on average (50% of their mean size), with a mean error of +1.8. The other methods' average misses were: PBE0-D3(BJ) 3.3, r²SCAN-D4 2.9, CCSD(T) 2.5 (on 131). Between like-charged cases that differ only in the ion or the ligand, the 2741 changes were off by 67% of their measured mean size, and 92% of the 1754 of a power of ten or more had the right sign. Within one oxidation state, the 2708 changes were off by 67% of their measured mean size, and 92% of the 1736 of a power of ten or more had the right sign. The check of ωB97M-V, whose marks were 2 powers of ten, 50% and 85%, was missed."], "members": [{"member": "1,2,4-triazole, as C₂H₃N₃", "note": "[Bi(H₂O)₈]³⁺ + C₂H₃N₃ ⇌ [Bi(C₂H₃N₃)(H₂O)₇]³⁺ + H₂O.", "ωB97M-V": 1.2, "PBE0-D3(BJ)": 0.8, "r²SCAN-D4": 0.7}, {"member": "ammonia, as NH₃", "note": "[Bi(H₂O)₈]³⁺ + NH₃ ⇌ [Bi(NH₃)(H₂O)₇]³⁺ + H₂O.", "ωB97M-V": 6.0, "PBE0-D3(BJ)": 6.1, "r²SCAN-D4": 5.4, "CCSD(T)": 6.4}, {"member": "benzotriazole, as C₆H₅N₃", "note": "[Bi(H₂O)₈]³⁺ + C₆H₅N₃ ⇌ [Bi(C₆H₅N₃)(H₂O)₇]³⁺ + H₂O.", "ωB97M-V": -1.9, "PBE0-D3(BJ)": -2.0, "r²SCAN-D4": -2.5}, {"member": "ethanolamine, as C₂H₇NO", "note": "[Bi(H₂O)₈]³⁺ + C₂H₇NO ⇌ [Bi(C₂H₈NO)(OH)(H₂O)₅]³⁺ + 2 H₂O.", "ωB97M-V": 5.1, "PBE0-D3(BJ)": 6.7, "r²SCAN-D4": 4.4, "CCSD(T)": 6.9}, {"member": "ethylenediamine, as C₂H₈N₂", "note": "[Bi(H₂O)₈]³⁺ + C₂H₈N₂ ⇌ [Bi(C₂H₈N₂)(H₂O)₅]³⁺ + 3 H₂O. Its record lists a doubt.", "ωB97M-V": 10.5, "PBE0-D3(BJ)": 13.0, "r²SCAN-D4": 9.6, "CCSD(T)": 12.8}, {"member": "hydroxylamine, as NH₂OH", "note": "[Bi(H₂O)₈]³⁺ + NH₂OH ⇌ [Bi(NH₂OH)(H₂O)₇]³⁺ + H₂O.", "ωB97M-V": 5.4, "PBE0-D3(BJ)": 4.5, "r²SCAN-D4": 4.8, "CCSD(T)": 6.2}, {"member": "imidazole, as C₃H₄N₂", "note": "[Bi(H₂O)₈]³⁺ + C₃H₄N₂ ⇌ [Bi(C₃H₄N₂)(H₂O)₇]³⁺ + H₂O.", "ωB97M-V": 3.3, "PBE0-D3(BJ)": 2.4, "r²SCAN-D4": 2.2}, {"member": "pyrazole, as C₃H₄N₂", "note": "[Bi(H₂O)₈]³⁺ + C₃H₄N₂ ⇌ [Bi(C₃H₄N₂)(H₂O)₇]³⁺ + H₂O.", "ωB97M-V": 3.4, "PBE0-D3(BJ)": 2.6, "r²SCAN-D4": 2.0}], "agreement": {"margin": 0.5, "all methods": {"on_each_member's_sign": {"agree": 8, "disagree": 0}, "on_each_pair's_order": {"agree": 24, "disagree": 1, "too_close_to_tell": 3}}, "PBE0-D3(BJ) against ωB97M-V": {"on_each_member's_sign": {"agree": 8, "disagree": 0}, "on_each_pair's_order": {"agree": 25, "disagree": 1, "too_close_to_tell": 2}, "mean_difference": 0.138, "mean_absolute_difference_as_percent_of_the_mean_size": 19.8, "mean_absolute_difference_in_changes_between_members_as_percent_of_their_mean_size": 33.1}, "r²SCAN-D4 against ωB97M-V": {"on_each_member's_sign": {"agree": 8, "disagree": 0}, "on_each_pair's_order": {"agree": 26, "disagree": 0, "too_close_to_tell": 2}, "mean_difference": -0.8, "mean_absolute_difference_as_percent_of_the_mean_size": 17.4, "mean_absolute_difference_in_changes_between_members_as_percent_of_their_mean_size": 8.2}, "CCSD(T) against ωB97M-V": {"on_each_member's_sign": {"agree": 4, "disagree": 0}, "on_each_pair's_order": {"agree": 3, "disagree": 0, "too_close_to_tell": 3}, "mean_difference": 1.33, "mean_absolute_difference_as_percent_of_the_mean_size": 19.6, "mean_absolute_difference_in_changes_between_members_as_percent_of_their_mean_size": 39.9}}}, {"quantity": "log₁₀ K of binding, with no outer waters", "methods_and_checks": ["Single points in def2-TZVPD and SMD water, with any CCSD(T) in a local approximation (DLPNO) and near its basis limit, on B3LYP-D4's structures and vibrations of the lowest forms that a learned potential proposed, at 25 °C. Each species' form was chosen by ωB97M-V, allowing for outer waters, and so needn't be its lowest without them, or in another method. Against 553 binding constants that were measured, or follow from measured constants, ωB97M-V's values with no outer waters were 9.3 powers of ten off on average (185% of their mean size), with a mean error of +9.3. The other methods' average misses were: PBE0-D3(BJ) 10.0, r²SCAN-D4 10.1, LC-ωPBE-D3(BJ) 10.4, CCSD(T) 9.1 (on 188). Between like-charged cases that differ only in the ion or the ligand, the 2741 changes were off by 121% of their measured mean size, and 93% of the 1754 of a power of ten or more had the right sign. Within one oxidation state, the 2708 changes were off by 120% of their measured mean size, and 93% of the 1736 of a power of ten or more had the right sign. The check of ωB97M-V, whose marks were 2 powers of ten, 50% and 85%, was missed."], "members": [{"member": "1,2,4-triazole, as C₂H₃N₃", "note": "[Bi(H₂O)₈]³⁺ + C₂H₃N₃ ⇌ [Bi(C₂H₃N₃)(H₂O)₇]³⁺ + H₂O.", "ωB97M-V": -0.4, "PBE0-D3(BJ)": 0.4, "r²SCAN-D4": -0.4, "LC-ωPBE-D3(BJ)": 0.6}, {"member": "ammonia, as NH₃", "note": "[Bi(H₂O)₈]³⁺ + NH₃ ⇌ [Bi(NH₃)(H₂O)₇]³⁺ + H₂O.", "ωB97M-V": 4.5, "PBE0-D3(BJ)": 5.5, "r²SCAN-D4": 4.8, "LC-ωPBE-D3(BJ)": 5.4, "CCSD(T)": 4.9}, {"member": "benzotriazole, as C₆H₅N₃", "note": "[Bi(H₂O)₈]³⁺ + C₆H₅N₃ ⇌ [Bi(C₆H₅N₃)(H₂O)₈]³⁺.", "ωB97M-V": -2.5, "PBE0-D3(BJ)": -2.4, "r²SCAN-D4": -2.2, "LC-ωPBE-D3(BJ)": -2.5}, {"member": "ethanolamine, as C₂H₇NO", "note": "[Bi(H₂O)₈]³⁺ + C₂H₇NO ⇌ [Bi(C₂H₈NO)(OH)(H₂O)₅]³⁺ + 2 H₂O.", "ωB97M-V": 6.6, "PBE0-D3(BJ)": 7.8, "r²SCAN-D4": 6.7, "LC-ωPBE-D3(BJ)": 8.3, "CCSD(T)": 8.4}, {"member": "ethylenediamine, as C₂H₈N₂", "note": "[Bi(H₂O)₈]³⁺ + C₂H₈N₂ ⇌ [Bi(C₂H₈N₂)(H₂O)₅]³⁺ + 3 H₂O. Its record lists a doubt.", "ωB97M-V": 13.6, "PBE0-D3(BJ)": 15.4, "r²SCAN-D4": 13.1, "LC-ωPBE-D3(BJ)": 16.5, "CCSD(T)": 15.9}, {"member": "hydroxylamine, as NH₂OH", "note": "[Bi(H₂O)₈]³⁺ + NH₂OH ⇌ [Bi(NH₂OH)(H₂O)₇]³⁺ + H₂O.", "ωB97M-V": 3.2, "PBE0-D3(BJ)": 4.0, "r²SCAN-D4": 4.1, "LC-ωPBE-D3(BJ)": 3.8, "CCSD(T)": 4.0}, {"member": "imidazole, as C₃H₄N₂", "note": "[Bi(H₂O)₈]³⁺ + C₃H₄N₂ ⇌ [Bi(C₃H₄N₂)(H₂O)₇]³⁺ + H₂O.", "ωB97M-V": 3.4, "PBE0-D3(BJ)": 4.0, "r²SCAN-D4": 3.0, "LC-ωPBE-D3(BJ)": 4.6}, {"member": "pyrazole, as C₃H₄N₂", "note": "[Bi(H₂O)₈]³⁺ + C₃H₄N₂ ⇌ [Bi(C₃H₄N₂)(H₂O)₇]³⁺ + H₂O.", "ωB97M-V": 0.8, "PBE0-D3(BJ)": 1.6, "r²SCAN-D4": 0.7, "LC-ωPBE-D3(BJ)": 1.8}], "agreement": {"margin": 0.5, "all methods": {"on_each_member's_sign": {"agree": 7, "disagree": 0, "too_close_to_tell": 1}, "on_each_pair's_order": {"agree": 27, "disagree": 1}}, "PBE0-D3(BJ) against ωB97M-V": {"on_each_member's_sign": {"agree": 7, "disagree": 0, "too_close_to_tell": 1}, "on_each_pair's_order": {"agree": 27, "disagree": 0, "too_close_to_tell": 1}, "mean_difference": 0.888, "mean_absolute_difference_as_percent_of_the_mean_size": 20.3, "mean_absolute_difference_in_changes_between_members_as_percent_of_their_mean_size": 9.7}, "r²SCAN-D4 against ωB97M-V": {"on_each_member's_sign": {"agree": 7, "disagree": 0, "too_close_to_tell": 1}, "on_each_pair's_order": {"agree": 27, "disagree": 0, "too_close_to_tell": 1}, "mean_difference": 0.075, "mean_absolute_difference_as_percent_of_the_mean_size": 7.4, "mean_absolute_difference_in_changes_between_members_as_percent_of_their_mean_size": 9.2}, "LC-ωPBE-D3(BJ) against ωB97M-V": {"on_each_member's_sign": {"agree": 7, "disagree": 0, "too_close_to_tell": 1}, "on_each_pair's_order": {"agree": 27, "disagree": 0, "too_close_to_tell": 1}, "mean_difference": 1.16, "mean_absolute_difference_as_percent_of_the_mean_size": 26.6, "mean_absolute_difference_in_changes_between_members_as_percent_of_their_mean_size": 16.8}, "CCSD(T) against ωB97M-V": {"on_each_member's_sign": {"agree": 4, "disagree": 0}, "on_each_pair's_order": {"agree": 6, "disagree": 0}, "mean_difference": 1.33, "mean_absolute_difference_as_percent_of_the_mean_size": 19.0, "mean_absolute_difference_in_changes_between_members_as_percent_of_their_mean_size": 20.1}}}, {"quantity": "the product's shortest bond from the centre to that ligand, in Å", "methods_and_checks": ["B3LYP-D4 in C-PCM water, with no outer waters. Each species' form was chosen by ωB97M-V, allowing for outer waters, and so needn't be its lowest without them, or in another method."], "members": [{"member": "1,2,4-triazole, as C₂H₃N₃", "note": "In [Bi(C₂H₃N₃)(H₂O)₇]³⁺.", "B3LYP-D4": 2.473}, {"member": "ammonia, as NH₃", "note": "In [Bi(NH₃)(H₂O)₇]³⁺.", "B3LYP-D4": 2.43}, {"member": "benzotriazole, as C₆H₅N₃", "note": "In [Bi(C₆H₅N₃)(H₂O)₈]³⁺.", "B3LYP-D4": 2.556}, {"member": "ethanolamine, as C₂H₇NO", "note": "In [Bi(C₂H₈NO)(OH)(H₂O)₅]³⁺.", "B3LYP-D4": 2.519}, {"member": "ethylenediamine, as C₂H₈N₂", "note": "In [Bi(C₂H₈N₂)(H₂O)₅]³⁺.", "B3LYP-D4": 2.394}, {"member": "hydroxylamine, as NH₂OH", "note": "In [Bi(NH₂OH)(H₂O)₇]³⁺.", "B3LYP-D4": 2.306}, {"member": "imidazole, as C₃H₄N₂", "note": "In [Bi(C₃H₄N₂)(H₂O)₇]³⁺.", "B3LYP-D4": 2.382}, {"member": "pyrazole, as C₃H₄N₂", "note": "In [Bi(C₃H₄N₂)(H₂O)₇]³⁺.", "B3LYP-D4": 2.428}]}]}